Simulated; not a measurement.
{"formula": "NaEu(SeO4)2", "space_group": "P-1", "property": "relaxed structure and formation energy", "method": {"name": "r²SCAN", "program": "dft", "known_error": "On oxides and halides in our tests, it missed measured formation enthalpies by 0.07 eV per atom and volumes by 1% on average. Its competing phases and elements may have used any of our builds. Put on one zero, their energies agreed within 0.13 meV per atom in nine of ten, but about one magnetic run in fifty ended in another state."}, "notes": ["A learned potential took the relaxation's first steps, and DFT finished it. No distortion of lower symmetry was looked for, except any that an order of spins or orbitals brings, so the crystal may be unstable against one.", "The hull is built from a list of measured and predicted phases of these elements, in the same method. Most of those were relaxed by a learned potential and then loosely by DFT, which in a few left the potential's cell as it was.", "A label such as Se1 counts that element's sites, in the structure's order.", "Our list of phases has no other structure of this formula, so none was compared.", "r²SCAN puts Eu's filled 4f levels too high, which narrows the gap of a compound of divalent Eu or closes it, and its volume can be 5% too small. It also binds trivalent Eu too weakly, by about 0.6 eV for each Eu atom beyond its usual error, in our test against measurement.", "Beside the open 4f shell of trivalent Ce, Eu or Yb, the gap in r²SCAN usually opens at the 4f levels, and was 4 to 8 times too narrow in our tests on five oxides.", "r²SCAN can choose the wrong magnetic order, or give one to a crystal that really has none."], "caution": "Some of these results are doubtful; see the notes after them.", "structure": {"cell": {"a": 6.713, "b": 7.005, "c": 7.23, "alpha": 79.86, "beta": 83.03, "gamma": 89.73}, "sites": [["Na", "2i", 0.0729, 0.1899, 0.2443], ["Eu", "2i", 0.3394, 0.6894, 0.3199], ["Se", "2i", 0.1278, 0.3073, 0.7223], ["Se", "2i", 0.4342, 0.7819, 0.7943], ["O", "2i", 0.0056, 0.854, 0.3554], ["O", "2i", 0.0359, 0.5158, 0.2769], ["O", "2i", 0.2145, 0.2278, 0.92], ["O", "2i", 0.282, 0.7803, 0.632], ["O", "2i", 0.294, 0.7878, -0.0047], ["O", "2i", 0.3283, 0.3805, 0.5661], ["O", "2i", 0.4259, 0.4102, 0.1875], ["O", "2i", 0.4145, 0.0276, 0.2671]], "relaxed_in": "r²SCAN", "before_relaxation": {"source": "a guess, made by putting other elements into another crystal's structure, and relaxing or resizing it with learned potentials", "space_group": "P-1", "cell": {"a": 6.862, "b": 7.065, "c": 7.311, "alpha": 79.91, "beta": 82.72, "gamma": 89.98}, "sites": [["Na", "2i", 0.0637, 0.187, 0.2523], ["Eu", "2i", 0.3408, 0.6872, 0.3297], ["Se", "2i", 0.1186, 0.3132, 0.7216], ["Se", "2i", 0.4488, 0.7821, 0.7929], ["O", "2i", 0.0052, 0.8444, 0.3672], ["O", "2i", 0.0388, 0.5081, 0.286], ["O", "2i", 0.1819, 0.2288, 0.9257], ["O", "2i", 0.2889, 0.7812, 0.6409], ["O", "2i", 0.3238, 0.7759, 0.001], ["O", "2i", 0.3271, 0.3867, 0.5797], ["O", "2i", 0.4053, 0.403, 0.2034], ["O", "2i", 0.4063, 0.0253, 0.2718]]}}, "values": {"formation_energy_eV_per_atom": -1.522, "energy_above_hull_meV_per_atom": 0, "cohesive_energy_eV_per_atom": 4.11, "band_gap_eV": 0.49, "gap_is_direct": false, "least_direct_gap_eV": 0.53, "density_g_per_cm3": 4.61, "volume_Å3_per_atom": 13.84, "magnetic_order": "ferromagnetic", "kind_of_order_is_decided_in_this_method": false, "net_moment_μB_per_formula_unit": 6.0, "dimensions_of_bonding": 3, "is_polar": false, "nearest_neighbours_Å": {"Se–O": 1.62, "Na–O": 2.34, "Eu–O": 2.37}, "neighbours": {"Na": "8 O at 2.34 to 3.17 Å [1 more O at 3.49 Å]", "Eu": "8 O at 2.37 to 2.54 Å [1 more O at 3.27 Å]", "Se1 and Se2": "4 O at 1.62 to 1.67 Å [SeO₄ tetrahedron, angles 100 to 117°]", "O1": "1 Se at 1.66 Å, 2 Na at 2.37 and 2.84 Å and 1 Eu at 2.52 Å", "O2, O4 and O8": "1 Se at 1.64 to 1.65 Å, 1 Na at 2.34 to 2.56 Å and 1 Eu at 2.38 to 2.46 Å", "O3": "1 Se at 1.62 Å and 1 Na at 2.39 Å", "O5": "1 Se at 1.64 Å, 1 Eu at 2.38 Å and 1 Na at 3.17 Å", "O6": "1 Se at 1.67 Å and 2 Eu at 2.49 and 2.54 Å", "O7": "1 Se at 1.63 Å, 1 Eu at 2.37 Å and 1 Na at 2.78 Å"}, "shortest_distances_of_other_pairs_Å": {"Na–Se": 3.29, "Na–Eu": 3.91}, "lowest_mixture_of_other_formulas": [{"formula": "Eu2(SeO4)3", "space_group": "R-3c", "share_of_atoms": 0.708, "formation_energy_eV_per_atom": -1.494, "structure_is_by_analogy": true}, {"formula": "Na2SeO4", "space_group": "Fddd", "share_of_atoms": 0.292, "formation_energy_eV_per_atom": -1.49, "structure_is_from": "the Materials Project"}], "energy_above_that_mixture_meV_per_atom": -29}, "notes_on_the_results": {"notes": ["The lowest orders that were compared lie within 1 meV per magnetic atom of each other, so in this method the crystal would order only below about 10 K, if at all, unless other pairs of spins couple more strongly.", "Through its 8 O, Na shares edges with 1 Na, 3 Eu and 2 Se, and corners with 1 Eu and 4 Se. Through its 8 O, Eu shares edges with 3 Na, 1 Eu and 1 Se, and corners with 1 Na and 6 Se. Through its 4 O, Se1 shares an edge with 1 Eu, and corners with 4 Na and 2 Eu. Through its 4 O, Se2 shares edges with 2 Na, and corners with 4 Eu.", "The formation energy is relative to bcc Na, distorted bcc Eu (antiferromagnetic in r²SCAN), trigonal Se and O₂ molecules.", "Its Eu has a moment of about 6 μB, which marks it as trivalent, or nearly so. The real trivalent ion has no moment in its ground state, since its orbital moment, which is left out here, cancels its spin. r²SCAN also puts its one empty majority-spin 4f level at or just above the Fermi level, which closes any real gap or makes it far too narrow.", "The magnetic order is undecided, since the lowest states are too close to rank with confidence.", "The band gap is indirect, from a point near k = (0.02, 0.26, 0.03) to a point near k = (−0.42, 0.43, 0.49). Both edges of the gap belong to the majority spin. The least direct gap within one spin lies at a point near k = (−0.32, 0.38, 0.09). Here k is in the reciprocal axes of the conventional cell."]}, "run_times": {"relaxation_and_ground_state": ["The learned potential PET-OMat, first guess at the structure, which DFT may not use (24 atoms): 12 s on 4 vCPUs (AMD EPYC).", "r²SCAN single point, 24 runs (spin-polarised): from 8 s (48 atoms, 18 k-points, light settings) to 56 s (48 atoms, 60 k-points) on 16 vCPUs, summing to 8.8 min.", "r²SCAN relaxation (24 atoms, 60 k-points, spin-polarised, 8 steps): 45 s on 16 vCPUs (AMD EPYC).", "r²SCAN single point with band energies, 2 runs (24 atoms, 120 k-points, spin-polarised): 46 s (bands at 54 k-points) and 82 s (bands at 218 k-points) on 16 vCPUs (Intel Xeon).", "Together these used 3.1 vCPU-hours."]}}